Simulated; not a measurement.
{"formula": "In4AsP3", "space_group": "P-43m", "property": "surface energy and band edges", "of": {"face": "(1 0 0)", "termination": "half a plane of AsP, with 2 In at 1.51 Å beneath it as cut"}, "method": {"name": "r²SCAN+rVV10 on a slab, with HSE06 for the band edges that are marked so", "program": "dft", "known_error": "In our tests on ten faces, ionisation energies were on average 0.4 eV off in HSE06 and 0.8 in r²SCAN, and up to 1.1 and 1.7 too low (MgO), and seven faces' affinities 0.3 and 0.4 eV off on average, and up to 0.9 and 1.2; the surface energy is untested."}, "notes": ["The cut leaves half of one plane on each side, and a face that ends in a whole plane can have very different values.", "The cut breaks 5.7 In–As (2.61 Å) and 5.7 In–P (2.56 Å) bonds per nm², for the two new faces together.", "The slab is bare and stoichiometric. A learned potential (PET-OMat) chose its cut and starting positions, from which r²SCAN+rVV10 relaxed it, with its middle held. A reconstruction may have been missed."], "caution": "Some of these results are doubtful; see the notes after them.", "values": {"surface_energy_J_per_m2": 1.0, "ionisation_energy_eV": 5.33, "electron_affinity_eV": 4.52, "ionisation_energy_hse06_eV": 5.51, "electron_affinity_hse06_eV": 4.36, "gap_at_face_eV": 0.81, "tensile_surface_stress_averaged_over_directions_N_per_m": 1.2, "outer_atoms_move_out_from_slab_middle_A": {"As": 0.11, "P": -0.02}}, "structure": {"cell": {"a": 5.934}, "sites": [["In", "4e", 0.2539, 0.2539, 0.2539], ["As", "1a", 0, 0, 0], ["P", "3c", 0, 0.5, 0.5]], "relaxed_in": "r²SCAN+rVV10", "starting_structure": "an ordered model of a disordered alloy, made by putting other elements into a structure from the Materials Project or the Crystallography Open Database and relaxing it with the learned potential PET-OMat", "slab": {"atoms": 64, "thickness_A": 23.7, "surface_cell": {"a": 5.93, "b": 11.87, "gamma": 90.0}}}, "ground_state": {"method": "r²SCAN+rVV10", "program": "dft", "energy_above_hull_meV_per_atom": 4, "magnetic_order": "none"}, "notes_on_the_results": {"notes": ["Relaxing forms new As–P bonds of 2.37 Å.", "It moves In atoms by up to 1.2 Å, so the values are of a face that has rearranged, and may no longer end as it was cut.", "Another cut of this face gives 1.02 J/m².", "The remaining notes are on the crystal's structure and ground state.", "At its size, the gap in r²SCAN+rVV10 is typically 20 to 40% too narrow, by our tests, and can be under half the real one."]}, "run_times": {"this_property": ["The learned potential PET-OMat, first guess at the structure, which DFT may not use (8 atoms): 8 s on 4 vCPUs (AMD EPYC).", "The learned potential PET-OMat, screening and relaxations of candidate slabs, 4 runs (at most 128 atoms): from 24 s (1 face) to 2.8 min (9 faces) on 16 vCPUs, summing to 5.1 min.", "r²SCAN+rVV10 single point, 15 runs (cell with vacuum): from 19 s (40 atoms, 16 k-points) to 5.5 min (64 atoms, 42 k-points) on 16 vCPUs (AMD EPYC), summing to 18 min.", "r²SCAN+rVV10 single point, 7 runs: from 15 s (8 atoms, 180 k-points) to 89 s (8 atoms, 1,134 k-points) on 4 vCPUs (AMD EPYC), summing to 4.4 min.", "r²SCAN+rVV10 relaxation in a fixed cell, 6 runs (cell with vacuum): from 24 s (24 atoms, 12 k-points, 5 steps) to 2.6 min (48 atoms, 8 k-points, 15 steps) on 16 vCPUs (AMD EPYC), summing to 9.4 min.", "r²SCAN+rVV10 single point with band energies, 3 runs (cell with vacuum): from 73 s (40 atoms, 20 k-points, bands at 22 k-points) to 1.9 min (64 atoms, 15 k-points, bands at 18 k-points) on 16 vCPUs (AMD EPYC), summing to 4.8 min.", "r²SCAN+rVV10 single point with band energies (8 atoms, 5×5×5 k-mesh, bands at 1 k-point): 8 s on 4 vCPUs (AMD EPYC).", "HSE06 single point (8 atoms, 5×5×5 k-mesh): 11 s on 16 vCPUs (AMD EPYC).", "HSE06 single point, 3 runs (6 k-points, cell with vacuum): from 4.1 min (24 atoms) to 26 min (48 atoms) on 16 vCPUs (AMD EPYC), summing to 54 min.", "Together these used 25 vCPU-hours.", "These runs were for 6 cuts of its faces together."]}}